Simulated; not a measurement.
{"formula": "Mn6FeCo5", "space_group": "Immm", "property": "Bader charges", "method": {"name": "r²SCAN, with Bader's analysis of the density", "program": "our DFT code", "known_error": "In our tests on over 100 crystals, our DFT code's and VASP's mean charges of an element differed by 0.01 e in the median, and by about 0.3 e at most, in perchlorates, where our DFT code's match a calculation with all the electrons."}, "notes": ["A Bader charge is not an oxidation state: in a salt it's usually smaller, and in an alloy it also counts how the atoms share the space.", "Our own script averages the atoms' charges, and gives any maximum of the density on a bond between two like atoms of a non-metal or metalloid to those atoms.", "Electrons between the atoms, as in an electride, count as an atom's unless the density has a maximum there.", "The remaining notes are on the crystal's structure and ground state.", "r²SCAN puts the magnetic metals Cr, Fe and Co too low in energy beside many of their compounds, so one that has been made can seem unstable, most of all where that element is among its competing phases.", "r²SCAN can give a metal moments that are too large, or that the real one lacks, and can choose the wrong order.", "r²SCAN's large moments on Mn made several metals' volumes over 5% too large in our tests."], "structure": {"cell": {"a": 4.058, "b": 5.761, "c": 12.16}, "sites": [["Mn", "4g", 0, 0.2597, 0], ["Mn", "8l", 0, 0.2452, 0.33], ["Fe", "2b", 0, 0.5, 0.5], ["Co", "2c", 0.5, 0.5, 0], ["Co", "4i", 0, 0, 0.1642], ["Co", "4j", 0.5, 0, 0.3329]], "relaxed_in": "r²SCAN", "starting_structure": "a calculated one from the Alexandria database"}, "values": {"mean_charges_e": {"Mn": 0.44, "Fe": -0.25, "Co": -0.48}, "mean_basin_volumes_Å3": {"Mn": 10.9, "Fe": 13.1, "Co": 12.7}}, "ground_state": {"method": "r²SCAN", "program": "our DFT code", "energy_above_hull_meV_per_atom": 132, "magnetic_order": "ferrimagnetic"}, "run_times": {"this_property": ["Our DFT code, r²SCAN single point with Bader charges (12 atoms, 576 k-points, spin-polarised): 38 s on 16 vCPUs (AMD EPYC)."]}}